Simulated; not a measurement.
{"formula": "La12Co5Ni", "space_group": "C2/m", "property": "plasma frequency and Fermi velocity", "method": {"name": "r²SCAN+rVV10", "program": "The DFT code and BoltzTraP2 26.3.1", "known_error": "In our tests on 28 metals, its plasma frequencies missed the measured ones by 13% in the median and were mostly too high, most of all in the magnets Fe and FeSn, at 1.7 and 2.6 times the measured."}, "notes": ["BoltzTraP2 interpolated the bands from 6382 irreducible k-points. The sums over the Fermi surface are at 300 K, without spin–orbit coupling. The plasma frequency is Drude's, unscreened. All electrons are taken to have one mean free path λ, which isn't calculated. Correlations that make electrons heavier are left out.", "These are the figures of the magnetic order that is given, and can change much with that order.", "The remaining notes are on the crystal's structure and ground state.", "r²SCAN puts the magnetic metals Cr, Fe and Co too low in energy beside many of their compounds, so one that has been made can seem unstable, most of all where that element is among its competing phases."], "caution": "The crystal's structure or ground state is in some doubt; see the notes after the results.", "structure": {"cell": {"a": 7.014, "b": 12.264, "c": 12.748, "beta": 99.5}, "sites": [["La", "4i", 0.1901, 0, 0.6159], ["La", "4i", 0.3684, 0, 0.1168], ["La", "8j", 0.1339, 0.1662, 0.8858], ["La", "8j", 0.2015, 0.329, 0.6158], ["Co", "2a", 0, 0, 0], ["Co", "4g", 0, 0.3339, 0], ["Co", "4h", 0, 0.1664, 0.5], ["Ni", "2d", 0, 0.5, 0.5]], "relaxed_in": "r²SCAN+rVV10", "starting_structure": "a calculated one from the Alexandria database"}, "values": {"plasma_frequency_eV": 2.9, "rms_fermi_velocity_1e5_m_per_s": 3.24, "resistivity_times_mean_free_path_1e-16_ohm_m2": 20.4, "lowest_plasma_frequency_eV": 2.2, "highest_plasma_frequency_eV": 3.28, "resistivity_times_mean_free_path_along_best_axis_1e-16_ohm_m2": 16.7, "resistivity_times_mean_free_path_along_worst_axis_1e-16_ohm_m2": 31.6, "spin_polarisation_of_current_percent": -4}, "ground_state": {"method": "r²SCAN+rVV10", "program": "dft", "energy_above_hull_meV_per_atom": 120, "magnetic_order": "ferromagnetic"}, "notes_on_the_results": {"notes": ["The plasma frequency is 3.28 eV along b, 3.10 at 2° from a and 2.20 at 2° from the normal to the ab plane, with a root mean square of 2.90.", "The resistivity times λ is 16.7 × 10⁻¹⁶ Ω m² along b, 18.1 at 2° from a and 31.6 at 2° from the normal to the ab plane, with a harmonic mean of 20.4.", "The mean plasma frequency is 2.00 eV for the majority spin and 2.09 eV for the minority spin, which add in squares. In these sums the two spins have 0.54 and 0.38 states per eV and atom, with root-mean-square velocities of 2.93 and 3.63 × 10⁵ m/s. With one relaxation time, the current's spin polarisation is 4%, in favour of the minority spin.", "The remaining notes are on the crystal's structure and ground state.", "DFT often gives a metal weak moments that the real one lacks, so this one's may not be real."]}, "run_times": {"this_property": ["r²SCAN+rVV10 single point with band energies, 34 runs (18 atoms, 196 k-points, spin-polarised): from 2.6 min (bands at 288 k-points) to 9.2 min (bands at 320 k-points) on 16 vCPUs, summing to 3.0 h.", "BoltzTraP2, band interpolation and Boltzmann transport, 5 runs (18 atoms): from 4 s (30 bands, 47 irreducible k-points) to 30 s (31 bands, 2,263 irreducible k-points) on 4 vCPUs (AMD EPYC), summing to 53 s.", "BoltzTraP2, band interpolation and Boltzmann transport (18 atoms, 31 bands, 6,382 irreducible k-points): 2.1 min on 32 vCPUs (Intel Xeon).", "Together these used 49 vCPU-hours."]}}